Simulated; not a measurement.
{"formula": "C10H8AgN3O2", "space_group": "P2/c", "property": "refractive index and optical absorption", "method": {"name": "r²SCAN+rVV10 by independent particles, moved to HSE06's gap, without excitons, local fields, phonons or spin–orbit coupling", "program": "dft", "known_error": "In our tests on 54 crystals with direct gaps over 1.2 eV, it missed the refractive index measured below the gap by 3% on average, while Abbe numbers were about a quarter too high, and absorption near the edge was often only half the measured."}, "notes": ["Local fields would lower the index and the absorption most for light polarised perpendicular to its chains.", "The onsets share the error of HSE06's gap. In our tests on 80 compounds of Cu or Ag, HSE06 missed the measured gap by 0.35 eV on average, and was usually too narrow.", "Coordinates of k are in the reciprocal axes of the conventional cell.", "The remaining notes are on the crystal's structure and ground state.", "r²SCAN+rVV10 puts Cu's and Ag's filled d levels too high, so such a compound's gap is typically 0.6 to 1.1 eV too narrow, and can close."], "caution": "Some of these results are doubtful; see the notes after them.", "values": {"refractive_index_at_long_wavelengths": 1.85, "electronic_permittivity": 3.42, "refractive_index_at_589_nm": 1.91, "refractive_index_at_589_nm_by_polarisation": {"at 23° from a": 1.75, "along b": 1.9, "at 42° from c": 2.07}, "birefringence_at_long_wavelengths": 0.276, "birefringence_at_589_nm": 0.318, "abbe_number": null, "onset_of_direct_absorption_at_1_per_μm_eV": 3.25, "onset_above_band_gap_eV": 1.08, "onset_of_direct_absorption_at_10_per_μm_eV": 4.74, "direct_absorption_at_589_nm_per_μm": 0, "efficiency_of_an_ideal_solar_cell_0.5_μm_thick_by_direct_absorption_percent": 5.4}, "structure": {"cell": {"a": 7.337, "b": 5.896, "c": 11.47, "beta": 108.52}, "sites": [["Ag", "2e", 0, -0.0019, 0.25], ["C", "4g", 0.203, 0.1611, 0.5165], ["C", "4g", 0.3008, 0.2002, 0.9903], ["C", "4g", 0.3212, 0.1676, 0.6376], ["C", "4g", 0.4229, 0.2086, 0.1102], ["C", "4g", 0.4354, 0.0208, 0.1862], ["O", "4g", 0.1419, 0.4092, 0.2448], ["N", "2e", 0, 0.5224, 0.25], ["N", "4g", 0.1922, 0.0187, 0.9434], ["H", "4g", 0.1111, 0.3036, 0.4759], ["H", "4g", 0.2882, 0.3424, 0.9281], ["H", "4g", 0.3186, 0.3163, 0.6929], ["H", "4g", 0.5122, 0.3562, 0.1435]], "relaxed_in": "r²SCAN+rVV10", "starting_structure": "a measured one from the Crystallography Open Database"}, "ground_state": {"method": "r²SCAN+rVV10", "program": "dft", "energy_above_hull_meV_per_atom": 364, "magnetic_order": "none"}, "notes_on_the_results": {"notes": ["Every transition is moved up by 1.15 eV, which makes the least direct gap 2.34 eV, as in HSE06. The band gap in HSE06 is 2.17 eV, and without phonons nothing is absorbed between the two.", "The transition across r²SCAN+rVV10's least direct gap, at the zone-boundary point k = (0.5, 0, 0), is forbidden or nearly so: its Kane energy 2|p|²/m is under 0.01 eV. No transition at that point up to 3.0 eV higher has a mean Kane energy of 1 eV.", "Direct absorption that is under 1 per μm, but can still matter in a thick piece, begins at the least direct gap of 2.34 eV.", "Some polarisation reaches 1 per μm at 2.54 eV, but from 2.70 to 3.10 eV none does, and only at 3.80 eV do they all. The first polarisation lies at 33° from c and the last along b, 90° apart. In between, the strongest absorption falls back to 0.76 per μm, at 2.86 eV.", "Up to 9 eV, the mean ε₂, smoothed, has 5 peaks, of which the lowest in energy and the most prominent are 0.61 at 4.4 eV, 3.7 at 4.9 eV, 4.6 at 6.6 eV and 2.1 at 8.3 eV.", "The mean index rises by 0.0566 from 656 to 486 nm, for an Abbe number of 16.1, which doesn't count, since the crystal absorbs at or near those wavelengths.", "Sunlight (AM1.5G) offers 11.1 mA/cm² above the band gap of 2.17 eV, of which a film 500 nm thick on a mirror, with no reflection at its front, absorbs 3.2 by direct transitions. With only the radiative loss of a perfect absorber with that gap, a film's efficiency would be 5.4%.", "A weaker band lies below the main absorption, and the onset at 1 per μm may be either's.", "The remaining notes are on the crystal's structure and ground state.", "Its volume ends 5% smaller than in the measured structure from which it began. The calculation leaves out thermal and zero-point expansion."]}, "run_times": {"this_property": ["HSE06 single point with band energies (48 atoms, 36 k-points, bands at 5 k-points): 43 s on 32 vCPUs (AMD EPYC).", "r²SCAN+rVV10 single point with independent-particle optics, 2 runs (48 atoms, 36 k-points): 21 s (1 k-point for the optics, 58 empty bands) and 6.4 min (115 empty bands) on 16 vCPUs (AMD EPYC).", "Together these used 2.2 vCPU-hours."]}}